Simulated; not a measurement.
{"formula": "C10H5BrCl2N2", "space_group": "P2_1", "property": "band gap under pressure", "method": {"name": "r²SCAN+rVV10, from cells of slightly less and more volume with the shape and atoms relaxed, at 0 K", "program": "dft", "known_error": "In our tests of r²SCAN on nine mostly stiff crystals without moments, the gap's dE/d ln V was on average 1.0 eV from the measured one and its dE/dP 7 meV per GPa, though a soft crystal's error per GPa can be many times that."}, "notes": ["Its molecules, chains or layers are only weakly bound to one another, so the modulus, and any slope per GPa, is rough.", "The remaining notes are on the crystal's structure and ground state.", "In a crystal of molecules, the gap in r²SCAN+rVV10 was typically 35 to 45% narrower than by G₀W₀ in our tests."], "structure": {"cell": {"a": 7.316, "b": 7.191, "c": 10.167, "beta": 106.75}, "sites": [["C", "2a", 0.0183, 0.0082, 0.2314], ["C", "2a", 0.0406, 0.6788, 0.2027], ["C", "2a", 0.1226, 0.8436, 0.2636], ["C", "2a", 0.1434, 0.1894, 0.8861], ["C", "2a", 0.1643, 0.5, 0.8585], ["C", "2a", 0.3174, 0.8413, 0.3612], ["C", "2a", 0.3429, 0.3287, 0.5927], ["C", "2a", 0.3472, 0.8476, 0.5032], ["C", "2a", 0.4654, 0.3401, 0.4107], ["C", "2a", 0.4775, 0.83, 0.3134], ["H", "2a", 0.0786, 0.1387, 0.2771], ["H", "2a", 0.1151, 0.5473, 0.2247], ["H", "2a", 0.2516, 0.6241, 0.8838], ["H", "2a", 0.2154, 0.3226, 0.6265], ["H", "2a", 0.4625, 0.8241, 0.2044], ["N", "2a", 0.246, 0.3421, 0.9169], ["N", "2a", 0.3144, 0.3333, 0.4569], ["Br", "2a", 0.1379, 0.8614, 0.5752], ["Cl", "2a", 0.2524, 0.9855, 0.9617], ["Cl", "2a", 0.4217, 0.3365, 0.2341]], "relaxed_in": "r²SCAN+rVV10", "starting_structure": "a measured one from the Crystallography Open Database"}, "values": {"gap_slope_with_pressure_meV_per_GPa": -143, "gap_slope_with_log_volume_eV": 1.77, "least_direct_gap_slope_with_log_volume_eV": 1.75, "hydrostatic_bulk_modulus_GPa": 12.4}, "ground_state": {"method": "r²SCAN+rVV10", "program": "dft", "energy_above_hull_meV_per_atom": 307, "band_gap_eV": 3.62, "magnetic_order": "none"}, "notes_on_the_results": {"notes": ["With 2% less and more volume (steps of 0.02 in ln V), and the shape and atoms relaxed, the pressure changes by +0.27 and −0.23 GPa, which is a bulk modulus of 12.4 GPa. Each 1% of volume changes a by 0.25%, b by 0.44% and c by 0.38%, and the angles too.", "The r²SCAN+rVV10 gap changes by −36 meV when squeezed and by +35 meV when stretched, so dE/d ln V is 1.77 eV and dE/dP is −142.6 meV per GPa.", "The least direct gap changes by −36 meV when squeezed and by +34 meV when stretched, so its dE/d ln V is 1.75 eV and its dE/dP is −141.0 meV per GPa."]}, "run_times": {"this_property": ["r²SCAN+rVV10 relaxation in a fixed cell, 9 runs (40 atoms, 72 k-points): from 32 s (1 step) to 75 s (8 steps) on 16 vCPUs, summing to 7.3 min.", "r²SCAN+rVV10 single point with band energies, 3 runs (40 atoms, 24 k-points): from 18 s (bands at 42 k-points) to 37 s (bands at 33 k-points) on 16 vCPUs, summing to 90 s.", "Together these used 2.3 vCPU-hours."]}}